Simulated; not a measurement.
{"formula": "MgF2", "space_group": "P4_2/mnm", "property": "point defect", "of": {"defect": "Li on Mg's site"}, "method": {"name": "r²SCAN supercell at one k-point, searched from several starting structures in PBEsol, corrected for its size, and set against HSE06's band edges", "program": "VASP 6.6.1, with our DFT code for the band edges and the permittivity, and pydefect 0.10.1 for the correction", "known_error": "Twenty-four acceptors' levels were 0.26 eV from measured ones on average, and mostly too deep; formation energies were 0.5 eV off for Schottky and Frenkel pairs, nearly all in halides, and a like calculation of neutral oxygen vacancies was 0.8 eV off."}, "notes": ["Charges from +1 to −1 were calculated, in a supercell of 78 atoms whose images lie 9.7 Å apart. There, at one mean-value k-point, away from Γ, VASP relaxed eight defect structures with PBEsol, and then, with r²SCAN, the best at each charge that the defect held. A relaxation stops, often at its first step in the second functional, once it is predicted to gain under 4 meV more in the first or 8 meV in the second, and that gain is counted. One that runs out of steps may have up to 50 meV left. The size correction (after Kumagai and Oba) uses a static permittivity of 4.6 to 5.4 by axis.", "Only the nearest neighbours are listed, so longer bonds may be left out.", "The remaining notes are on the crystal's structure and ground state.", "The gap of a halide in r²SCAN is typically 25 to 35% too narrow, by our tests."], "caution": "Some of these results are doubtful; see the notes after them.", "structure": {"cell": {"a": 4.622, "c": 3.046}, "sites": [["Mg", "2a", 0, 0, 0], ["F", "4f", 0.303, 0.303, 0]], "relaxed_in": "r²SCAN", "starting_structure": "a calculated one from the Materials Project"}, "values": {"stable_charges": null, "transition_levels": null, "formation_energy_with_fermi_level_at_valence_band_top_eV": null, "formation_energy_with_fermi_level_in_mid_gap_eV": null}, "ground_state": {"method": "r²SCAN", "program": "our DFT code", "energy_above_hull_meV_per_atom": 0, "magnetic_order": "none"}, "notes_on_the_results": {"notes": ["The band edges are HSE06's, by our DFT code, 9.5 eV apart. Aligned by the mean electrostatic potential, HSE06's valence-band top lies 1.12 eV below r²SCAN's, and its conduction-band bottom 0.31 eV above r²SCAN's, whose gap is 8.04 eV with the supercell's settings. Unless it is said below, a deep level stays put while those edges move, so its depth changes by that edge's shift.", "The defect's levels aren't settled, since at a charge of +1 a run didn't finish or didn't settle.", "The study goes on without counting those runs of the defect, so none of the numbers below is settled. As the Fermi level rises through the gap, the defect's charge goes from 0 to −1. (0/−1) lies 2.90 eV above the valence-band top and 6.57 eV below the conduction-band bottom: its hole traps itself on a single F (one with 1 Li and 2 Mg neighbours). That comes from the closed shell's own orbital, counted from the band edge, which avoids the self-interaction that spreads such a carrier. This level moves with that edge, so HSE06's shift is no part of its depth. A missing state could only deepen the acceptor level.", "At a charge of −1, it has 6 F at 1.99 to 2.07 Å, where Mg had 6 F at 1.99 Å. At a charge of 0 the defect has the trapped hole. 93% of its orbital is on one F. The F's 2 bonds to Mg, of 1.94 Å, lengthen by 0.31 Å, and its bond to Li, of 1.99 Å, lengthens by 0.18 Å.", "Formation energy, not settled: −0.90 eV with the Fermi level in mid-gap (0.93 eV at the valence-band top and −5.64 eV at the conduction-band bottom), under the conditions of growth that favour the defect most, with chemical potentials, counted from the elements at 0 K, of −5.25 eV for Li and −9.33 eV for Mg, in equilibrium with F₂ gas at 1000 K and 1 bar and solid LiF from the Materials Project. Where the energy is below zero, the defect would form until it had moved the Fermi level.", "At a charge of 0 the defect can capture an electron from the conduction-band bottom, which frees 6.57 eV. Its luminescence isn't settled, since its levels aren't, so these numbers are only for information. The atoms then move, by 2.6 amu^½ Å in mass-weighted distance, and give 2.09 eV to phonons, so the emission peaks at 4.48 eV. Of that relaxation, 0.68 eV is the correction for the cell's size, mostly for the ions' polarisation beyond it. The motion and its forces are only those within the cell. By the forces that set off that motion, the phonons' mean energy is 52 meV, and so the Huang–Rhys factor is 40. That makes the band 0.77 eV wide at half its height in the cold, and 0.89 eV at 300 K. The two states' parabolas cross 2.4 eV up, which is the classical barrier to capture without light. Any error in HSE06's gap passes into these energies.", "At a charge of +1 at least one starting structure didn't settle, or rearranged the whole cell, and is left out.", "The remaining notes are on the crystal's structure and ground state.", "The crystal's relaxation began in space group Pnnm with 6 atoms in the primitive cell, and ended within 0.03 Å of the higher symmetry of space group P4_2/mnm."]}, "run_times": {"this_property": ["Our DFT code, r²SCAN single point (6 atoms, 128 k-points): 4 s on 4 vCPUs (AMD EPYC).", "Our DFT code, HSE06 single point with band energies (6 atoms, 108 k-points, bands at 2 k-points): 10 s on 16 vCPUs (AMD EPYC).", "Our DFT code, r²SCAN single point with band energies (6 atoms, 490 k-points, bands at 4 k-points): 8 s on 4 vCPUs (AMD EPYC).", "Our DFT code, r²SCAN DFPT Γ-point phonons, permittivity and Born charges with their ground state (6 atoms, 128 k-points, further k-points of its own for the field's response): 13 s on 4 vCPUs (AMD EPYC).", "pydefect, finite-size charge corrections, 15 runs: 2 to 3 s each on 4 vCPUs (AMD EPYC), summing to 31 s.", "Its runs, timed or not, include those on the perfect crystal, and any on an element, but not those behind its hull of competing phases."]}}